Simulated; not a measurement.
{"property": "XPS core-level shifts at a defect", "host": "silicon", "formula": "Si", "space_group": "Fd-3m", "defect": "As on a site of Si next to Pt on a site of Si", "symbol": "As_Si–Pt_Si(+1)", "charge": 1, "series": ["Core-level shifts of As in silicon", "Core-level shifts of the host's atoms around a guest on a site of Si next to Pt on a site of Si in silicon"], "method": "Every value is calculated by DFT, and not measured, in the plane-wave PAW program VASP 6.6.1. The cell has 216 sites, on a lattice from r²SCAN in our DFT code, with one mean-value k-point, a cutoff of 320 eV and the PAW files As_GW, Pt and Si_GW. The start is the lowest state of this charge in an earlier search of many sites, shapes and spins, in r²SCAN and HSE06. Its relaxation is in the meta-GGA r²SCAN, as a closed shell. That state's bonds, charges and core levels are used to choose at most three atoms, within 5.5 Å of the defect. On that structure, r²SCAN, the screened hybrid HSE06 and the GGA PBEsol give each one's binding energy as the difference of two total energies (ΔSCF), without and with a whole core hole. Its electron leaves the cell, the valence electrons relax, and the atoms and the other core electrons are held. The hole has no spin, and there is no spin–orbit coupling. Such an energy holds a constant of the PAW file, so only its shift is given, from a reference in the same supercell. Our own code aligns each cell with the perfect one by its far atoms' core levels, and takes out the potential of a charged defect's images, as Kumagai and Oba's point charges (Phys. Rev. B 89, 195205) in the crystal's calculated static permittivity. The warm-ups start from neutral atoms' density, which in a charged cell draws a harmless warning from VASP's mixer (BRMIX).", "definitions": "A positive shift is to a higher binding energy. It's that between two peaks of one sample, with one Fermi level, in the limit of few defects. A defect that moves the Fermi level also moves all the peaks together, which isn't counted. A charged defect's own potential is counted, with no screening by free carriers or by a nearby defect of the other sign. The initial-state part is from the Kohn–Sham core level in the ground state, and the screening part is the rest, which is negative where the electrons screen the hole better than at the reference. The final state is the one that an SCF with a closed shell reached, and there are no satellites, widths or intensities. Few atoms lie beside a dilute defect, so a shift doesn't show that its peak could be seen. A small v is a vacancy.", "lab_check": "This method missed its lab check, whose mark was a mean miss of 25%. On 36 shifts of a host's atom with one or two known bonds changed, r²SCAN's mean miss was 0.63 eV, or 56% of the measured shifts' mean size (59% in HSE06 and 52% in PBEsol). Of the 34 that were measured at 0.3 eV or more, it gave 33 the right sign and 1 almost no shift, but it gave the smaller shift of Si–H in silicon the wrong sign. All are lines of O, C, Si, Ge or As, so no metal's line was checked, and none was measured at a lone defect in a bulk crystal. They are of the same bond at a surface, at an interface or in a film, where its strain, screening and charge differ. Our shift was too large in 13 of the 14 where our defect was charged (mostly O–H), and too small in 15 of the 22 where it was neutral. On 6 shifts between two forms of a guest, mostly in heavily doped or implanted samples, r²SCAN's mean miss was 2.55 eV (89%), with every sign right. Most of that miss is from two shifts in SiO₂ between forms of opposite charge, which it made about 2.5 times too large.", "known_error": "In our tests in r²SCAN, a cell about twice as large moved 35 shifts at 16 charged defects by a mean 0.02 eV (1.5% of their mean size) and at most 0.08, and 12 shifts at 6 neutral ones by a mean 0.04 eV (6%) and at most 0.15, at a deep defect in silicon. A cutoff of 600 eV with harder PAW files for the light elements moved 20 shifts by a mean 0.01 eV (0.7%). Like atoms' core levels in the perfect cells differ by up to 0.04 eV, and mostly by under 0.01, so a shift of under 0.1 eV means little. Searching 61 defects again, with three times the random moves, found a lower state at 7 of their 183 stable charges (4%).", "notes": ["Of the reference Pt_Si(0): In the search for starts, another spin was too close to this closed shell to tell which is lower.", "With one k-point, atoms that should be alike beside a deep defect in silicon can differ in their places and shifts, and the most shifted of them is the one given. ", "This PAW file for As freezes the shallow 3d shell that holds the hole, which can put its shifts off, above all beside O or F. ", "In our tests on a few gas molecules, the frozen core of this PAW file for Si made Si 2p shifts about 10% larger than all-electron ΔSCF's in PySCF with bonds to F or Cl, and about 20% with bonds to O."], "lines": [{"line": "As 3d", "atom": "As1", "which": "the defect's own As", "neighbours_in_r²SCAN": "3 Si at 2.37 to 2.40 Å and 1 Pt at 2.43 Å", "against": "the line of As_Si(+1) in the same crystal", "shift_eV": {"r²SCAN": -0.62, "HSE06": -0.61, "PBEsol": -0.57}, "agreement_between_methods": "The three methods agree on the sign. They span 0.05 eV, or 8% of their mean size.", "parts_in_r²SCAN_eV": {"initial_state": -0.59, "screening": -0.03}, "alignment_and_images_included_in_r²SCAN_eV": -0.01, "reference_sites_in_r²SCAN": [{"neighbours": "4 Si at 2.42 Å"}]}, {"line": "Pt 4f", "atom": "Pt2", "which": "the defect's own Pt", "neighbours_in_r²SCAN": "3 Si at 2.32 to 2.34 Å and 1 As at 2.43 Å", "against": "the line of Pt_Si(0) in the same crystal", "no_value": {"r²SCAN": "With the core hole, the far atoms feel about half of the usual charge or less, by a rough test of ours. So unless a filled defect level is only polarised, the valence band may have given the defect much of an electron, leaving a hole spread over the cell, whose energy this cell can't give."}}, {"line": "Si 2p", "atom": "Si7", "which": "the Si whose bonds the defect changes most, or one of several such, which is on or near a site of its own, 2.4 Å from the nearest part of the defect", "neighbours_in_r²SCAN": "3 Si at 2.34 to 2.36 Å and 1 As at 2.40 Å", "against": "the line of Si in the perfect crystal", "shift_eV": {"r²SCAN": 0.61, "HSE06": 0.64, "PBEsol": 0.55}, "agreement_between_methods": "The three methods agree on the sign. They span 0.09 eV, or 15% of their mean size.", "parts_in_r²SCAN_eV": {"initial_state": 0.65, "screening": -0.04}, "alignment_and_images_included_in_r²SCAN_eV": 0.2, "reference_sites_in_r²SCAN": [{"neighbours": "4 Si at 2.36 Å"}]}], "structure_in_r²SCAN": {"shape": "One As lies on a 4-fold site of Si, with 3 Si at 2.37 to 2.40 Å and 1 Pt at 2.43 Å. One Pt lies on a 4-fold site of Si, with 3 Si at 2.32 to 2.34 Å and 1 As at 2.43 Å. Those two atoms are 2.43 Å apart.", "largest_force_eV_per_Å": 0.03, "triplet_above_the_closed_shell_at_this_structure_and_k_point_eV": 0.55, "nearest_and_most_shifted_atoms": {"columns": "atom, x, y and z (Å from the defect's middle), and initial-state shift (eV; As 3d, Pt 4f and Si 2p) from its own site in the perfect crystal, or for one of the defect's own atoms from its reference", "rows": ["As1 0.725 0.725 0.655 -0.59", "Pt2 -0.725 -0.725 -0.655 +0.24", "Si3 -2.191 -2.190 0.395 +0.49", "Si4 0.421 -2.152 -2.118 +0.63", "Si5 -2.153 0.421 -2.118 +0.63", "Si6 2.055 2.055 -0.782 +0.60", "Si7 2.017 -0.768 2.017 +0.65", "Si8 -0.768 2.017 2.016 +0.65", "Si9 -3.471 -0.797 1.868 +0.33", "Si10 -0.797 -3.471 1.868 +0.33", "Si11 3.369 3.369 0.616 +0.14", "Si12 3.348 0.610 3.356 +0.19", "Si13 0.610 3.348 3.356 +0.19", "Si14 1.877 -3.474 -0.767 +0.34", "Si15 -3.474 1.877 -0.766 +0.34", "Si16 3.288 0.567 -2.128 +0.28"]}, "references": {"As_Si(+1)": "One As lies on a 4-fold site of Si, with 4 Si at 2.42 Å.", "Pt_Si(0)": "One Pt lies on a 4-fold site of Si, with 4 Si at 2.33 to 2.35 Å."}, "primitive_cell_Å": ["0.0000 2.7221 -2.7221", "-2.7221 -2.7221 0.0000", "0.0000 2.7221 2.7221"], "supercell_matrix": [[-3, -6, -3], [-3, 0, 3], [-3, 0, -3]], "nearest_image_Å": 16.3}, "run_times": ["r²SCAN relaxation in VASP, with core levels and a triplet's single point, 2 runs (216 atoms): 749 to 942 s each on 16 vCPUs (AMD EPYC, Intel Xeon).", "r²SCAN relaxation of the perfect cell in VASP, with core levels and Bader charges (216 atoms): 466 s on 16 vCPUs (AMD EPYC).", "r²SCAN relaxation in VASP, with core levels, a triplet's single point and Bader charges (216 atoms): 805 s on 16 vCPUs (AMD EPYC).", "r²SCAN single point in VASP, and its Bader charges in critic2 (216 atoms): 447 s on 16 vCPUs (Intel Xeon).", "r²SCAN single points without a core hole and with each, in VASP, from a semilocal warm-up, 4 runs (216 atoms): 386 to 1,976 s each on 16 vCPUs (AMD EPYC, Intel Xeon).", "HSE06 single point without a core hole, in VASP, from a semilocal warm-up, 3 runs (216 atoms): 1,251 to 1,498 s each on 16 vCPUs (AMD EPYC, Intel Xeon).", "HSE06 single point with a core hole, in VASP, from a semilocal warm-up, 4 runs (216 atoms): 870 to 1,321 s each on 16 vCPUs (AMD EPYC, Intel Xeon).", "PBEsol single points without a core hole and with each, in VASP, from a semilocal warm-up, 3 runs (216 atoms): 297 to 1,345 s each on 16 vCPUs (AMD EPYC).", "PBEsol single point without a core hole, in VASP, from a semilocal warm-up (216 atoms): 156 s on 16 vCPUs (AMD EPYC)."]}